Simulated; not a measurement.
{"formula": "CuNiInF6", "space_group": "P-31c", "property": "lattice thermal conductivity", "of": {"temperature_K": 300}, "method": {"name": "the phonons' Boltzmann equation with three-phonon, four-phonon and isotope scattering but none by electrons or spins, and wave-like tunnelling between branches, on forces from r²SCAN+U", "program": "The DFT code, phono3py 4.13 and FourPhonon 1.3, with our own scripts for the force constants", "known_error": "In our test on six metals, against the lattice's part in published calculations that have the electrons' scattering, three came within 15% and three were about 2 to 4 times too high, and four carbides and nitrides that we checked for their high values were 4 to 9 times too high."}, "notes": ["The crystal is taken as perfectly ordered, and any mixing of its elements on one kind of site, as in a solid solution, would usually lower the conductivity, and greatly if their masses differ widely.", "The conductivity is a mean over directions, for the perfect lattice as it is at 0 K, whether or not that survives to this temperature.", "The force constants were fitted to the forces in 78 randomly displaced supercells, without the long-range forces of Born charges, which need a gap.", "The forces are those of the antiferromagnetic state that was calculated, at 0 K. Heat that the spins carry is left out, and so is their scattering of phonons. That scattering would lower the lattice's part, above all where the spins are disordered.", "The strongest bonds set the cubic forces' share, which says little of a loosely held atom.", "The carriers' medians are weighted by the heat that each mode carries, and that of the free path needn't be the product of the other two. These medians follow whichever modes still carry the heat, so more scattering can raise them.", "Branches are counted from the lowest at each wavevector.", "The phonons' mesh has 405 wavevectors, and a listed mode's share of the heat is that of all its equivalent wavevectors together. The modes nearest Γ also stand for the longer waves that the mesh misses, so their shares, and those of the lowest frequencies, depend on the mesh. The four-phonon rates are sampled at random, so the lifetime and share of a mode that is scattered mostly that way can be far off.", "Tunnelling between branches is in the conductivity, and is left out of the shares of the heat and of the medians.", "The heat capacity and the diffusivity too are the vibrations' alone.", "The supercells' electrons are smeared by 0.2 eV, which weakens any anomaly that comes from the Fermi surface.", "Wavevectors q are in the reciprocal axes of the conventional cell.", "The remaining notes are on the crystal's structure and ground state.", "r²SCAN+U can choose the wrong magnetic order, or give one to a crystal that really has none."], "caution": "Some of these results are doubtful; see the notes after them.", "values": {"conductivity_W_per_m_K": 1.2, "conductivity_by_axis_W_per_m_K": {"a": 1.3, "b": 1.3, "c": 0.89}, "isotopically_pure_conductivity_W_per_m_K": 1.2, "conductivity_in_100_nm_grains_W_per_m_K": 1.1, "conductivity_by_axis_within_one_100_nm_grain_W_per_m_K": {"a": 1.3, "b": 1.3, "c": 0.84}, "frequency_below_which_heat_is_carried_in_100_nm_grains_cm-1": {"50%": 53, "90%": 207}, "percent_of_heat_by_the_lowest_three_branches_in_100_nm_grains": 41, "lattice_thermal_diffusivity_mm2_per_s": 0.41, "isochoric_heat_capacity_MJ_per_m3_K": 2.86, "heat_carriers": {"median_free_path_nm": 3.5, "median_speed_km_per_s": 1.8, "median_lifetime_ps": 1.7, "percent_of_heat_capacity_that_carries_half_the_heat": 2.5}, "frequency_below_which_heat_is_carried_cm-1": {"50%": 50, "90%": 196}, "percent_of_heat_by_frequency_cm-1": {"0 to 50": 49, "50 to 100": 24, "100 to 150": 10, "150 to 200": 7, "200 to 250": 3, "250 to 300": 2, "over 300": 5}, "percent_of_heat_by_branch": {"1": 12, "2": 20, "3": 10, "4": 11, "5": 12, "6": 6, "7 to 54": 30}, "modes_that_carry_the_most_heat": [{"branch": 2, "at": "q = (1/9, 0, 1/5)", "equivalent_wavevectors": 12, "frequency_cm-1": 19, "speed_km_per_s": 1.9, "lifetime_ps": 12, "percent_of_heat": 4.6}, {"branch": 5, "at": "q = (1/9, 0, 1/5)", "equivalent_wavevectors": 12, "frequency_cm-1": 43, "speed_km_per_s": 3.9, "lifetime_ps": 1.8, "percent_of_heat": 3.1}, {"branch": 4, "at": "q = (1/9, 0, 0)", "equivalent_wavevectors": 6, "frequency_cm-1": 37, "speed_km_per_s": 4.4, "lifetime_ps": 2.2, "percent_of_heat": 2.7}, {"branch": 5, "at": "q = (0, 0, 1/5)", "equivalent_wavevectors": 2, "frequency_cm-1": 25, "speed_km_per_s": 3.3, "lifetime_ps": 11, "percent_of_heat": 2.6}, {"branch": 2, "at": "q = (1/9, 0, 0)", "equivalent_wavevectors": 6, "frequency_cm-1": 16, "speed_km_per_s": 2.0, "lifetime_ps": 8.2, "percent_of_heat": 2.1}, {"branch": 1, "at": "q = (1/9, 0, 1/5)", "equivalent_wavevectors": 12, "frequency_cm-1": 16, "speed_km_per_s": 2.3, "lifetime_ps": 3.0, "percent_of_heat": 1.8}, {"branch": 6, "at": "q = (1/9, 1/9, 0)", "equivalent_wavevectors": 6, "frequency_cm-1": 65, "speed_km_per_s": 4.2, "lifetime_ps": 1.9, "percent_of_heat": 1.6}, {"branch": 2, "at": "q = (2/9, −1/9, 1/5)", "equivalent_wavevectors": 6, "frequency_cm-1": 32, "speed_km_per_s": 2.0, "lifetime_ps": 8.6, "percent_of_heat": 1.6}], "heat_capacity_weighted_anharmonic_linewidth_percent_of_frequency": 6.9, "cubic_forces_at_classical_thermal_displacements_percent_of_harmonic": 24, "four_phonon_percent_of_heat_carrying_phonons_scattering": 23, "tunnelling_percent_of_conductivity": 34}, "structure": {"cell": {"a": 5.399, "c": 9.032}, "sites": [["Cu", "2b", 0, 0, 0], ["Ni", "2c", "1/3", "2/3", 0.25], ["In", "2d", "2/3", "1/3", 0.25], ["F", "12i", 0.0114, 0.3552, 0.1313]], "relaxed_in": "r²SCAN+U (U = 2.4 eV on Ni)", "starting_structure": "a calculated one from the Alexandria database"}, "ground_state": {"method": "r²SCAN+U", "program": "dft", "energy_above_hull_meV_per_atom": 136, "magnetic_order": "antiferromagnetic", "kind_of_order_is_decided_in_this_method": false}, "notes_on_the_results": {"notes": ["In r²SCAN+U the crystal has no gap, or one of under 0.1 eV. Heat that electrons carry, which is most of a good metal's, is left out, and so is their scattering of phonons. In our test, InAs, InSb and black phosphorus, whose calculated gaps are under 0.1 eV, came within 13% of their measured conductivities. Cu, TiC and θ-TaN came within 15% of the lattice's part in published calculations that have that scattering, but W was 4 times as high. Al was about 2 to 3.5 times as high as published even without it. TiN, HfN, TaC and NbC, which were checked for their high values, were 4 to 9 times as high as published lattice parts.", "The conductivity would be 22% higher without four-phonon scattering, and 3% lower in the relaxation-time approximation.", "Our own correction for the longest sound waves, which phono3py's mesh samples poorly, gives 6% of the conductivity.", "The grains' walls are taken to scatter every phonon. The conductivity in grains includes 0.40 W/(m K) of tunnelling, which was calculated again with the walls' scattering added to the modes' widths. The values by axis within one grain include tunnelling.", "Tunnelling isn't calculated again for the mean values without four-phonon scattering and with one isotope of each element, but is held at 0.40 W/(m K).", "By the fitted force constants, the lowest optical mode at Γ is 24 cm⁻¹, moving the atoms mostly perpendicular to c, with 42% of its kinetic energy on F, 37% on In and 20% on Ni; and the lowest mode of the waves that double the cell, at A, is 17 cm⁻¹, moving the atoms mostly perpendicular to c, with 36% of its kinetic energy on F, 34% on In, 18% on Ni and 12% on Cu. Under 40 cm⁻¹ the fit can be off by tens of cm⁻¹, and can hide a weak instability. A mode can be low because its atoms are heavy, so these shares needn't show which atom is held most loosely.", "At 300 K its phonons are strongly damped. Heat then also shifts their frequencies, which is left out, and can change the value by a third or more.", "In its harmonic spectrum, by frozen waves, a mode at Γ or on the zone's boundary is too soft, beside the calculation's noise, to be sure of its frequency or that it's real.", "The remaining notes are on the crystal's structure and ground state.", "The magnetic order is undecided, since the lowest states are too close to rank with confidence.", "The crystal comes out as a metal with its U, which suits insulators: a U favours moments, and an order of charges or orbitals that would open a gap can be missed."]}, "run_times": {"this_property": ["Drawing of randomly displaced supercells: 3 s on 4 vCPUs (Intel Xeon).", "r²SCAN+U single point, 82 runs (spin-polarised): from 52 s (54 atoms, 3×3×3 k-mesh) to 15 min (90 atoms, 18 k-points) on 16 vCPUs, summing to 3.9 h.", "phono3py and FourPhonon, phonon Boltzmann transport with three-phonon scattering and randomly sampled four-phonon processes, after a fit of force constants to given forces (18 atoms, 405 three-phonon q-points): 3.2 min on 16 vCPUs (Intel Xeon).", "Together these used 63 vCPU-hours."]}}